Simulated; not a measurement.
{"formula": "Hf2Ni3Si4", "space_group": "Cmce", "property": "relaxed structure and formation energy", "method": {"name": "r²SCAN", "program": "dft", "known_error": "On alloys and other crystals with few anions or none in our tests, it missed measured formation enthalpies by 0.05 eV per atom and volumes by 1.5% on average. Its competing phases and elements may have used one too. Put on one zero, their energies agreed within 0.13 meV per atom in nine of ten, but about one magnetic run in fifty ended in another state."}, "notes": ["A learned potential took the relaxation's first steps, and DFT finished it. No distortion of lower symmetry was looked for, except any that an order of spins or orbitals brings, so the crystal may be unstable against one.", "The values with spin–orbit coupling rest on a further run, with no atom moved. All the others leave it out.", "The hull is built from a list of measured and predicted phases of these elements, in the same method. Most of those were relaxed by a learned potential and then loosely by DFT, which in a few left the potential's cell as it was.", "In our tests the cohesive energies of 22 transition metals missed by 0.4 eV per atom on average, and a compound carries its elements' errors in proportion.", "The states at the Fermi level are averaged over about 0.1 eV.", "A label such as Ni1 counts that element's sites, in the structure's order.", "The formation energy is relative to hcp Hf, ferromagnetic fcc Ni and diamond Si.", "Our list of phases has no other structure of this formula, so none was compared."], "structure": {"cell": {"a": 5.15, "b": 13.583, "c": 6.825}, "sites": [["Hf", "8f", 0, 0.1038, 0.4017], ["Ni", "4a", 0, 0, 0], ["Ni", "8e", 0.25, 0.2709, 0.25], ["Si", "8e", 0.25, 0.4381, 0.25], ["Si", "8f", 0, 0.1815, 0.022]], "relaxed_in": "r²SCAN", "before_relaxation": {"source": "a calculated one from the Materials Project", "space_group": "Cmce", "cell": {"a": 5.147, "b": 13.569, "c": 6.826}, "sites": [["Hf", "8f", 0, 0.104, 0.4019], ["Ni", "4a", 0, 0, 0], ["Ni", "8e", 0.25, 0.2707, 0.25], ["Si", "8e", 0.25, 0.4381, 0.25], ["Si", "8f", 0, 0.1815, 0.0219]]}}, "values": {"formation_energy_eV_per_atom": -0.758, "energy_above_hull_meV_per_atom": 0, "cohesive_energy_eV_per_atom": 5.8, "band_gap_eV": 0.0, "states_at_fermi_level_per_eV_per_atom": 0.33, "unenhanced_sommerfeld_coefficient_mJ_per_K2_per_mol_of_atoms": 0.78, "density_g_per_cm3": 8.98, "volume_Å3_per_atom": 13.26, "magnetic_order": "none", "formation_energy_with_spin_orbit_eV_per_atom": -0.756, "band_gap_with_spin_orbit_eV": 0.0, "states_at_fermi_level_with_spin_orbit_per_eV_per_atom": 0.33, "dimensions_of_bonding": 3, "is_polar": false, "nearest_neighbours_Å": {"Ni–Si": 2.27, "Hf–Si": 2.76}, "neighbours": {"Hf": "8 Si at 2.76 to 3.03 Å, 7 Ni at 2.81 to 3.19 Å and 3 Hf (1 at 3.12 and 2 at 3.30 Å)", "Ni1": "6 Si (4 at 2.30 and 2 at 2.47 Å) and 6 Hf (4 at 3.01 and 2 at 3.08 Å) [icosahedron]", "Ni2": "5 Si (1 at 2.27, 2 at 2.35 and 2 at 2.36 Å), 2 Ni at 2.57 Å and 4 Hf (2 at 2.81 and 2 at 3.19 Å)", "Si1": "3 Ni (1 at 2.27 and 2 at 2.30 Å), 4 Si (2 at 2.57 and 2 at 2.78 Å) and 4 Hf (2 at 2.76 and 2 at 2.79 Å)", "Si2": "5 Ni (2 at 2.35, 2 at 2.36 and 1 at 2.47 Å), 2 Si at 2.78 Å and 4 Hf (1 at 2.80, 2 at 2.83 and 1 at 3.03 Å)"}, "lowest_mixture_of_other_formulas": [{"formula": "HfNi2Si3", "space_group": "I4/mmm", "share_of_atoms": 0.556, "formation_energy_eV_per_atom": -0.66, "structure_is_from": "Alexandria"}, {"formula": "Hf3Ni4Si4", "space_group": "Immm", "share_of_atoms": 0.407, "formation_energy_eV_per_atom": -0.873, "structure_is_by_analogy": true}, {"formula": "HfSi", "space_group": "Pnma", "share_of_atoms": 0.037, "formation_energy_eV_per_atom": -0.857, "structure_is_from": "the Materials Project"}], "energy_above_that_mixture_meV_per_atom": -4}, "notes_on_the_results": {"notes": ["The relaxed crystal is itself among the listed phases, one from the Materials Project, and the Materials Project or the COD lists a sample in its space group.", "No lower state came from starting with parallel or opposed spins."]}, "run_times": {"relaxation_and_ground_state": ["r²SCAN single point, 2 runs (18 atoms): 16 s (144 k-points, light settings) and 27 s (48 k-points, spin-polarised) on 4 vCPUs (AMD EPYC).", "r²SCAN single point, 9 runs: from 11 s (18 atoms, 144 k-points, spin-polarised, light settings) to 31 s (36 atoms, 72 k-points, spin-polarised, light settings) on 16 vCPUs, summing to 2.6 min.", "r²SCAN relaxation (18 atoms, 160 k-points, 6 steps): 18 s on 16 vCPUs (AMD EPYC).", "r²SCAN single point with band energies (18 atoms, 192 k-points, bands at 190 k-points): 19 s on 16 vCPUs (AMD EPYC).", "r²SCAN single point with density of states (18 atoms, 135 k-points, 1,080-point k-mesh for the density of states): 19 s on 16 vCPUs (Intel Xeon).", "r²SCAN+SOC single point with density of states (18 atoms, 135 k-points, 1,080-point k-mesh for the density of states): 2.1 min on 16 vCPUs (Intel Xeon).", "Together these used 94 vCPU-minutes."]}}